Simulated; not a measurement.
{"formula": "TiPdB", "space_group": "Cmcm", "property": "orbital make-up of the electronic states", "method": {"name": "r²SCAN, with Löwdin's projections of the states", "program": "our DFT code", "known_error": "In our tests on 61 crystals, our DFT code and VASP agreed within 0.05 eV on a centre and 1 point on a share nine times in ten, but another choice of orbitals often changes a share by 10 to 60% of itself, and typically moves a centre by 0.1 eV, or by 0.3 for an early metal's d and 0.7 for a metal's p."}, "notes": ["Our DFT code projects the states on free atoms' orbitals, made orthogonal by Löwdin's method, and our own script averages over energy, so counts and shares are approximate.", "A shell's centre is the mean energy of the middle 80% of its filled states, over all its element's atoms, and its marks are the means around their 10% and 90% points. Its count includes its share of the bonds, so a formally empty shell has one too.", "Energies are from the Fermi level, and states are counted down to −12 eV, or −17 for Ti 3d and B 2p. A shell may have gaps between its marks, so its centre is a mean and needn't be a level. Weight in a distant band can pull a mark far out, and the centre too.", "Densities of states are of both spins, and are converged to about 5%, except beside narrow peaks and in dips. Those at the Fermi level are averaged over about 0.1 eV, so beside a steep edge they take in its tail.", "The rest of the states lies in shells that aren't named, such as most elements' outer s, or in no orbital, as between the atoms. Most metals' empty p shells aren't projected on, so their neighbours' counts and shares take in part of that weight."], "values": {"filled_shells": {"Ti 3d": {"electrons_per_atom": 2.8, "centre_eV": -2.42, "lower_mark_eV": -6.0, "upper_mark_eV": -0.3}, "Pd 4d": {"electrons_per_atom": 9.2, "centre_eV": -3.2, "lower_mark_eV": -4.8, "upper_mark_eV": -1.3}, "B 2p": {"electrons_per_atom": 2.6, "centre_eV": -4.13, "lower_mark_eV": -8.3, "upper_mark_eV": -1.3}}, "states_at_the_fermi_level_per_eV_per_atom": 0.46, "mean_states_per_eV_per_atom_in_ranges_from_the_fermi_level": {"−1.5 to 0 eV": 0.6, "−0.3 to 0 eV": 0.55, "0 to 0.3 eV": 0.36, "0 to 1.5 eV": 0.42}, "shares_at_the_fermi_level_percent": {"Ti 3d": 53, "Pd 4d": 20, "B 2p": 10, "the rest": 17}, "states_at_the_fermi_level_per_eV_per_atom_of_its_element": {"Ti 3d": 0.73, "Pd 4d": 0.28, "B 2p": 0.13}}, "structure": {"cell": {"a": 3.209, "b": 14.651, "c": 3.037}, "sites": [["Ti", "4c", 0, 0.087, 0.25], ["Pd", "4c", 0, 0.3095, 0.25], ["B", "4c", 0, 0.4706, 0.25]], "relaxed_in": "r²SCAN", "starting_structure": "a calculated one from the Alexandria database"}, "ground_state": {"method": "r²SCAN", "program": "our DFT code", "energy_above_hull_meV_per_atom": 75, "magnetic_order": "none"}, "notes_on_the_results": {"notes": ["Within 1.5 eV of the Fermi level the density of states, per eV and atom and averaged over about 0.1 eV, is highest (0.76) at −0.40 eV. Within 1.5 eV of the Fermi level it is lowest (0.32) at +0.50 eV."]}, "run_times": {"this_property": ["Our DFT code, r²SCAN single point with density of states (6 atoms, 1,452 k-points, 9,702-point k-mesh for the density of states): 28 s on 16 vCPUs (AMD EPYC)."]}}